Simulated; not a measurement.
{"formula": "FeSi", "space_group": "P2_13", "property": "the electronic and static permittivities, Born charges and optical vibrations at Γ", "method": {"name": "the dielectric response, starting from the crystal as relaxed in HSE06", "program": "Our DFT code for the ground state", "in_general": "Perturbation theory gives the electronic permittivity and, except in most magnets, the Born charges. Where it can't take the ground state's functional, another stands in. Harmonic vibrations give the ions' part. Against measurements, r²SCAN's electronic permittivity was typically 5% off (HSE06's 2%), at worst 31% high or 66% low, and the top frequency 3%. Across 120 crystals, r²SCAN's static permittivity was typically 4% off below 20, and 21% above. Our DFT code gives the electrons' response and force constants. A repeat uses VASP. Our own scripts take slopes where runs give only forces or Berry phases, impose symmetry and sum rules, find the modes, and apply Gonze and Lee's formulas."}, "structure": {"cell": {"a": 4.502}, "sites": [["Fe", "4a", 0.1115, 0.1115, 0.1115], ["Si", "4a", 0.4037, 0.4037, 0.4037]], "relaxed_in": "HSE06", "starting_structure": "a calculated one from the Materials Project"}, "values": {"electronic_permittivity": null, "static_permittivity": null, "refractive_index": null, "birefringence": null, "lowest_optical_vibration_at_Γ_in_cm⁻¹": null, "highest_vibration_at_Γ_without_the_longitudinal_shift_in_cm⁻¹": null, "highest_vibration_at_Γ_with_the_longitudinal_shift_in_cm⁻¹": null}, "notes_on_the_results": {"notes": ["Permittivity: no result. Its electrons found their state only from a start with a U, so the response's own runs could settle in another."]}}